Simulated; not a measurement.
{"formula": "C12H8BrClN2O4", "space_group": "P-1", "property": "electric field gradients and quadrupole couplings", "method": {"name": "r²SCAN+rVV10", "program": "dft", "known_error": "In our tests on 74 crystals, 83 quadrupole couplings of various elements lay typically 10% from the measured ones, and within 25% four times in five, though small ones can be far off."}, "notes": ["The gradients are for atoms at rest. Vzz is the tensor's principal value of largest size. A coupling is the size of eQVzz/h, for the isotope's tabulated quadrupole moment Q (Stone, IAEA, INDC(NDS)-0833, 2021). A site's number counts its element's sites in the structure's order.", "Our tests had no ²H, and no ¹⁴N in a molecule. Where water or a CH₃, NH₃ or NH₄ group turns, a measured coupling is an average, and can be far smaller.", "The remaining notes are on the crystal's structure and ground state.", "In a crystal of molecules, the gap in r²SCAN+rVV10 was typically 35 to 45% narrower than by G₀W₀ in our tests."], "caution": "Some of these results are doubtful; see the notes after them.", "structure": {"cell": {"a": 8.052, "b": 8.915, "c": 9.118, "alpha": 87.79, "beta": 76.64, "gamma": 81.17}, "sites": [["C", "2i", 0.0252, 0.1905, 0.0756], ["C", "2i", 0.0562, 0.7749, 0.042], ["C", "2i", 0.1094, 0.5895, 0.8023], ["C", "2i", 0.1703, 0.64, 0.0355], ["C", "2i", 0.1831, 0.0271, 0.4033], ["C", "2i", 0.1987, 0.5437, 0.9135], ["C", "2i", 0.2808, 0.9535, 0.5145], ["C", "2i", 0.2799, 0.0341, 0.6431], ["C", "2i", 0.3611, 0.9702, 0.7539], ["C", "2i", 0.369, 0.8044, 0.4973], ["C", "2i", 0.443, 0.8214, 0.7337], ["C", "2i", 0.4492, 0.7372, 0.6076], ["H", "2i", 0.033, 0.8507, 0.1369], ["H", "2i", 0.1142, 0.0867, 0.0792], ["H", "2i", 0.098, 0.2201, 0.3247], ["H", "2i", 0.2134, 0.1495, 0.655], ["H", "2i", 0.2356, 0.6086, 0.1257], ["H", "2i", 0.2856, 0.4374, 0.9057], ["H", "2i", 0.3634, 0.0334, 0.8522], ["H", "2i", 0.4817, 0.3772, 0.4054], ["O", "2i", 0.1195, 0.9551, 0.3255], ["O", "2i", 0.1702, 0.1768, 0.4008], ["O", "2i", 0.407, 0.3842, 0.1674], ["O", "2i", 0.4572, 0.1702, 0.0493], ["N", "2i", 0.0016, 0.7177, 0.8053], ["N", "2i", 0.4672, 0.2494, 0.1528], ["Br", "2i", 0.1361, 0.4631, 0.6334], ["Cl", "2i", 0.3939, 0.6995, 0.3365]], "relaxed_in": "r²SCAN+rVV10", "starting_structure": "a measured one from the Crystallography Open Database"}, "values": {"sites": {"C1": {"Vzz_1e21_V_per_m2": 3.08, "asymmetry": 0.92}, "C2": {"Vzz_1e21_V_per_m2": 3.13, "asymmetry": 0.09}, "C3": {"Vzz_1e21_V_per_m2": -2.67, "asymmetry": 0.28}, "C4": {"Vzz_1e21_V_per_m2": 4.11, "asymmetry": 0.08}, "C5": {"Vzz_1e21_V_per_m2": 3.33, "asymmetry": 0.75}, "C6": {"Vzz_1e21_V_per_m2": 2.64, "asymmetry": 0.36}, "C7": {"Vzz_1e21_V_per_m2": 2.21, "asymmetry": 0.4}, "C8": {"Vzz_1e21_V_per_m2": 3.36, "asymmetry": 0.23}, "C9": {"Vzz_1e21_V_per_m2": 3.07, "asymmetry": 0.27}, "C10": {"Vzz_1e21_V_per_m2": -3.21, "asymmetry": 0.45}, "C11": {"Vzz_1e21_V_per_m2": -3.16, "asymmetry": 0.55}, "C12": {"Vzz_1e21_V_per_m2": 2.8, "asymmetry": 0.3}, "H1": {"Vzz_1e21_V_per_m2": 2.79, "asymmetry": 0.05, "isotope": "2H", "quadrupole_coupling_size_MHz": 0.193, "highest_NQR_line_MHz": 0.147}, "H2": {"Vzz_1e21_V_per_m2": 2.79, "asymmetry": 0.07, "isotope": "2H", "quadrupole_coupling_size_MHz": 0.193, "highest_NQR_line_MHz": 0.148}, "H3": {"Vzz_1e21_V_per_m2": 1.8, "asymmetry": 0.17, "isotope": "2H", "quadrupole_coupling_size_MHz": 0.124, "highest_NQR_line_MHz": 0.099}, "H4": {"Vzz_1e21_V_per_m2": 2.83, "asymmetry": 0.05, "isotope": "2H", "quadrupole_coupling_size_MHz": 0.195, "highest_NQR_line_MHz": 0.149}, "H5": {"Vzz_1e21_V_per_m2": 2.86, "asymmetry": 0.02, "isotope": "2H", "quadrupole_coupling_size_MHz": 0.198, "highest_NQR_line_MHz": 0.15}, "H6": {"Vzz_1e21_V_per_m2": 2.85, "asymmetry": 0.06, "isotope": "2H", "quadrupole_coupling_size_MHz": 0.197, "highest_NQR_line_MHz": 0.15}, "H7": {"Vzz_1e21_V_per_m2": 2.83, "asymmetry": 0.04, "isotope": "2H", "quadrupole_coupling_size_MHz": 0.195, "highest_NQR_line_MHz": 0.149}, "H8": {"Vzz_1e21_V_per_m2": 2.83, "asymmetry": 0.05, "isotope": "2H", "quadrupole_coupling_size_MHz": 0.195, "highest_NQR_line_MHz": 0.149}, "O1": {"Vzz_1e21_V_per_m2": -15.2, "asymmetry": 0.03, "isotope": "17O", "quadrupole_coupling_size_MHz": 9.41, "highest_NQR_line_MHz": 2.82}, "O2": {"Vzz_1e21_V_per_m2": 12.3, "asymmetry": 0.15, "isotope": "17O", "quadrupole_coupling_size_MHz": 7.62, "highest_NQR_line_MHz": 2.27}, "O3": {"Vzz_1e21_V_per_m2": -22.3, "asymmetry": 0.64, "isotope": "17O", "quadrupole_coupling_size_MHz": 13.8, "highest_NQR_line_MHz": 3.88}, "O4": {"Vzz_1e21_V_per_m2": -22.5, "asymmetry": 0.61, "isotope": "17O", "quadrupole_coupling_size_MHz": 14.0, "highest_NQR_line_MHz": 3.93}, "N1": {"Vzz_1e21_V_per_m2": -7.77, "asymmetry": 0.05, "isotope": "14N", "quadrupole_coupling_size_MHz": 3.84, "highest_NQR_line_MHz": 2.93}, "N2": {"Vzz_1e21_V_per_m2": -2.38, "asymmetry": 0.01, "isotope": "14N", "quadrupole_coupling_size_MHz": 1.18, "highest_NQR_line_MHz": 0.887}, "Br": {"Vzz_1e21_V_per_m2": 74.2, "asymmetry": 0.14, "isotope": "79Br", "quadrupole_coupling_size_MHz": 554, "highest_NQR_line_MHz": 278}, "Cl": {"Vzz_1e21_V_per_m2": 36.9, "asymmetry": 0.2, "Vzz_axis": "towards a neighbouring C", "isotope": "35Cl", "quadrupole_coupling_size_MHz": 72.9, "highest_NQR_line_MHz": 36.7}}}, "ground_state": {"method": "r²SCAN+rVV10", "program": "dft", "energy_above_hull_meV_per_atom": 399, "magnetic_order": "none"}, "notes_on_the_results": {"notes": ["By Löwdin's projections, Cl's p orbital along the axis of Vzz holds 1.25 electrons, and the two across it 1.93 each on average. These counts move charge from anions to cations, so they compare only between sites with like neighbours, and to about 0.03 electron. In our tests such counts followed large changes of a gradient, but not always those of about 10%.", "Where the asymmetry is near 1, Vzz's sign and axis say little."]}, "run_times": {"this_property": ["r²SCAN+rVV10 single point with electric field gradients (56 atoms, 72 k-points): 33 s on 16 vCPUs (AMD EPYC).", "r²SCAN+rVV10 single point (56 atoms, 72 k-points): 54 s on 16 vCPUs (AMD EPYC).", "Together these used 23 vCPU-minutes."]}}